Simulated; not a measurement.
{"formula": "Y2Cu2Te", "space_group": "P-6m2", "property": "phonon-limited electrical resistivity", "method": {"name": "Harmonic phonons and their coupling to the electrons by linear response in PBEsol, with spin–orbit coupling, and then the Boltzmann equation, whose result our own script scales to the converged plasma energy", "program": "dft", "known_error": "In our tests on 16 heavy metals it gave 0.6 to 1.3 times the measured resistivities, and typically 0.85 times."}, "notes": ["The mesh of phonons stands for a supercell 12 Å wide. The electrons' smearing of 0.4 eV, with which the phonons were calculated, can hide a weak charge-density wave. For the sums over the Fermi surface, the phonons and their coupling were interpolated onto a much denser mesh.", "The resistivity that is given without an axis is the inverse of the conductivity's mean over directions, the mean free path is a mean too, and the plasma energy a root mean square.", "Spin fluctuations are left out, and if they are strong here they would add to the resistivity.", "In our tests on 19 superconductors, which were without spin–orbit coupling, λ in PBEsol missed the value inferred from experiment by a factor of 1.4 on average.", "It's in PBEsol since we don't run r²SCAN's linear response with spin–orbit coupling."], "caution": "Some of these results are doubtful; see the notes after them.", "structure": {"cell": {"a": 4.124, "c": 7.87}, "sites": [["Y", "2g", 0, 0, 0.2333], ["Cu", "1c", "1/3", "2/3", 0], ["Cu", "1e", "2/3", "1/3", 0], ["Te", "1d", "1/3", "2/3", 0.5]], "relaxed_in": "r²SCAN", "starting_structure": "a guess, made by putting other elements into another crystal's structure, and relaxing or resizing it with learned potentials"}, "values": {"resistivity_300K_microohm_cm": 43, "resistivity_by_axis_300K_microohm_cm": {"a": 34, "c": 98}, "resistivity_rise_300K_percent_per_K": 0.35, "resistivity_77K_microohm_cm": 8.4, "resistivity_of_8nm_wire_along_best_of_three_axes_300K_microohm_cm": 48, "current_weighted_mean_free_path_300K_nm": 5.3, "drude_lifetime_300K_fs": 11, "electronic_thermal_conductivity_by_wiedemann_franz_300K_W_per_m_K": 17, "plasma_energy_eV": 3.3, "plasma_energy_by_axis_eV": {"a": 3.7, "c": 2.2}, "root_mean_square_fermi_speed_1e6_m_per_s": 0.37, "states_of_both_spins_at_fermi_level_per_eV_per_atom": 0.69, "electron_phonon_coupling_lambda": 0.39, "transport_electron_phonon_coupling": 0.42, "phonon_energy_below_which_half_of_the_transport_coupling_lies_meV": 12, "phonon_energy_below_which_half_of_the_resistivity_at_77K_lies_meV": 10}, "ground_state": {"method": "r²SCAN", "program": "dft", "energy_above_hull_meV_per_atom": 0, "magnetic_order": "none"}, "notes_on_the_results": {"notes": ["The values aren't for the structure given, but for the one to which it relaxes again in PBEsol without spin–orbit coupling, where its volume is 3.6% smaller.", "The density of states is averaged over much less than 0.1 eV, and a mean over that range differs from it.", "In μΩ cm, the resistivity is 1207 times the transport coupling, λ_tr, over the square of the plasma energy in eV, times 0.98 for how fully 300 K excites the phonons, and times 0.95 for the rest: the current favours the states that scatter least, and the bands change within kT of the Fermi level. The rise with temperature and the value at 77 K are by Ziman's formula, which at 77 K lay 10 to 80% above the full Boltzmann equation in our tests.", "The wire is a square one along a, the best of three directions at right angles, whose walls scatter every electron diffusely. Wires in other directions may differ: in our two tests on cubic metals, they gave up to 7% more in NiAl, and about twice as much in ReO₃.", "The mean free path isn't scaled to the converged plasma energy, and its convergence with the mesh for the Fermi surface wasn't checked. With an eighth of the points on the mesh for the Fermi surface, the resistivity comes out within 1%, and the wire's differs by under 1%. The full mesh's density of states is within 3% of the converged one. The phonons' own mesh wasn't refined. At q = (0.5, 0, 0) and q = (0.5, 0, 0.5) in the reciprocal axes of the cell that is given, where a distortion would double the primitive cell, the phonons are merely interpolated, so an instability there could be missed."]}, "run_times": {"this_property": ["PBEsol single point, 2 runs (5 atoms): 6 s (108 k-points) and 14 s (1,008 k-points) on 4 vCPUs (Intel Xeon).", "PBEsol relaxation (5 atoms, 405 k-points, 5 steps): 20 s on 4 vCPUs (Intel Xeon).", "PBEsol+SOC DFPT electron–phonon coupling with its ground state, Boltzmann resistivity and Eliashberg equations (5 atoms, 486 k-points, 18-point q-mesh, 9,216-point fine k- and q-mesh): 34 min on 60 vCPUs (Intel Xeon).", "Together these used 34 vCPU-hours."]}}